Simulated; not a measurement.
{"formula": "Fe5RhIr6", "space_group": "Cmmm", "property": "magnetic ground state among collinear orders", "method": {"name": "r²SCAN", "program": "dft", "known_error": "On metals of V to Ni other than oxides and halides in our tests, it told rightly whether a magnet has a net moment or is an antiferromagnet in 82 of 96, made strong magnets' net moments 14% too large on average, and gave moments to 13 of 22 that have no magnetic order. Its competing phases and elements may have used any of our builds. Put on one zero, their energies agreed within 0.13 meV per atom in nine of ten, but about one magnetic run in fifty ended in another state."}, "notes": ["The moments are spins alone, and a site's is that within a sphere whose radius is about 0.4 of its atom's shortest bond.", "A label such as Fe1 counts that element's sites, in the structure's order.", "The values with spin–orbit coupling rest on a further run, with no atom moved and the spins started along c. All the others leave it out.", "r²SCAN puts the magnetic metals Cr, Fe and Co too low in energy beside many of their compounds, so one that has been made can seem unstable, most of all where that element is among its competing phases.", "Plain r²SCAN's moments in the antiferromagnetic metals that we tested were about right where the measured ones are large, but 1 to 2 μB too high where those are about 2 μB or less. Plain r²SCAN also gives moments, small or large, to many metals that have no magnetic order."], "caution": "Some of these results are doubtful; see the notes after them.", "values": {"magnetic_order": "antiferromagnetic", "kind_of_order_is_decided_in_this_method": true, "net_moment_μB_per_formula_unit": 0.0, "site_moments_μB": {"Fe1": [3.14, -3.14], "Fe2": [3.18, -3.18], "Fe3": [3.28, -3.28], "Rh": [0.37, -0.37]}, "with_spin_orbit": {"sizes_of_spin_moments_μB": {"Fe": {"from": 3.12, "to": 3.26}, "Rh": 0.34}}, "without_it_on_the_same_k_points": {"sizes_of_spin_moments_μB": {"Fe": {"from": 3.14, "to": 3.28}, "Rh": 0.36}}, "list_of_orders": [{"order": "the ground state's order (spins opposed in half of the Fe2–Fe2 pairs at 2.73 Å, half of the Fe1–Fe2 pairs at 2.78 Å, half of the Fe3–Fe3 pairs at 2.84 Å and all of the Fe1–Fe2 pairs at 3.90 Å)", "energy_meV_per_magnetic_atom": -196}, {"order": "spins opposed in all of the Fe2–Fe2 pairs at 2.73 Å, all of the Fe1–Fe2 pairs at 2.78 Å, all of the Fe3–Fe3 pairs at 2.84 Å and none of the Fe1–Fe2 pairs at 3.90 Å", "energy_meV_per_magnetic_atom": -178}, {"order": "spins opposed in half of the Fe2–Fe2 pairs at 2.73 Å, half of the Fe1–Fe2 pairs at 2.78 Å, half of the Fe3–Fe3 pairs at 2.84 Å and none of the Fe1–Fe2 pairs at 3.90 Å", "energy_meV_per_magnetic_atom": -146}, {"order": "parallel spins", "energy_meV_per_magnetic_atom": 0}]}, "structure": {"cell": {"a": 3.891, "b": 11.71, "c": 7.086}, "sites": [["Fe", "2a", 0, 0, 0], ["Fe", "4i", 0, 0.3332, 0], ["Fe", "4j", 0, 0.3373, 0.5], ["Rh", "2d", 0, 0, 0.5], ["Ir", "4l", 0, 0.5, 0.24], ["Ir", "8n", 0, 0.1675, 0.246]], "relaxed_in": "r²SCAN", "starting_structure": "a calculated one from the Alexandria database"}, "ground_state": {"method": "r²SCAN", "program": "dft", "energy_above_hull_meV_per_atom": 39}, "notes_on_the_results": {"notes": ["By their coarse meshes of k-points, the list's energies can be several meV off.", "Spins are opposed in half of the Fe2–Fe2 pairs at 2.75 Å and in half of the Fe1–Fe2 pairs at 2.76 Å. The spins form alternating (110) layers, 1.2 Å apart.", "This is the lowest state found from 32 collinear starts. The list's distances and energies, per Fe, are from rougher runs with fewer k-points, on the structure relaxed from parallel spins. With the two compared states relaxed and with the full k-points, this state lies 200 meV per Fe below parallel spins. The list leaves out further states, from −126 up."]}}